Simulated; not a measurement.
{"formula": "K2Mg(CO3)2", "space_group": "R-3m", "property": "Seebeck coefficient against doping and temperature", "of": {"carriers": "holes"}, "method": {"name": "Boltzmann equation at a constant relaxation time, on r²SCAN's bands with spin–orbit coupling", "program": "The DFT code and BoltzTraP2 26.3.1", "known_error": "In our only tests with gaps over 1 eV in r²SCAN, on three oxides and TiCoSb, whose gaps reach 2.2 eV, it fell short of all 14 measured coefficients, typically by a third."}, "notes": ["BoltzTraP2 interpolated the bands from 73 k-points that symmetry leaves distinct, and misses further points near the edges by about 1 meV.", "Each mass is that of one parabolic band with as many holes and the same conductivity or Seebeck coefficient.", "While one sign of carrier conducts, the coefficient depends on how the relaxation time changes with energy, and not on its length. The second set of values has scattering in proportion to the density of states, which in doped crystals missed measurements by more, nearly always falling short, and sometimes had the wrong sign.", "The highest power factor is sought among the dopings of 10¹⁷ to 10²¹ per cm³ that give the coefficient the carriers' own sign, and leave the Fermi level within 0.5 eV of the gap.", "Doping only moves the Fermi level in the static crystal's bands, which is crude at 10²¹ per cm³. Phonon drag and polarons are left out, and whether the crystal can be so doped or so heated isn't calculated.", "The remaining notes are on the crystal's structure and ground state.", "The gap in r²SCAN is typically 20 to 30% too narrow, by our tests."], "caution": "Some of these results are doubtful; see the notes after them.", "structure": {"cell": {"a": 5.154, "c": 17.184}, "sites": [["K", "6c", 0, 0, 0.2103], ["Mg", "3a", 0, 0, 0], ["C", "6c", 0, 0, 0.404], ["O", "18h", 0.1443, 0.8557, 0.5947]], "relaxed_in": "r²SCAN", "starting_structure": "a calculated one from the Materials Project"}, "values": {"net_doping_per_cm3": [1e+18, 1e+19, 1e+20, 1e+21], "seebeck_coefficient_microvolt_per_K": {"300 K": [629, 431, 237, 66], "600 K": [702, 504, 307, 122], "900 K": [748, 550, 352, 163]}, "seebeck_coefficient_with_scattering_by_density_of_states_microvolt_per_K": {"300 K": [584, 388, 202, 54], "600 K": [669, 471, 275, 88], "900 K": [707, 509, 311, 116]}, "seebeck_coefficient_by_axis_microvolt_per_K": {"a": {"300 K": [630, 432, 238, 66], "600 K": [703, 505, 308, 122], "900 K": [748, 550, 352, 163]}, "c": {"300 K": [566, 368, 171, 14], "600 K": [635, 437, 240, 75], "900 K": [700, 502, 307, 147]}}, "conductivity_over_relaxation_time_1e18_per_ohm_m_s": {"300 K": [0.014, 0.14, 1.4, 12], "600 K": [0.013, 0.13, 1.3, 12], "900 K": [0.011, 0.11, 1.1, 10]}, "conductivity_over_relaxation_time_by_axis_1e18_per_ohm_m_s": {"a": {"300 K": [0.021, 0.21, 2.0, 19], "600 K": [0.019, 0.19, 1.9, 17], "900 K": [0.017, 0.17, 1.7, 15]}, "c": {"300 K": [0.001, 0.0099, 0.086, 0.28], "600 K": [0.00053, 0.0053, 0.049, 0.26], "900 K": [0.00036, 0.0035, 0.034, 0.24]}}, "fermi_level_below_the_valence_band_top_eV": {"300 K": [-0.13, -0.07, 0.0, 0.12], "600 K": [-0.3, -0.18, -0.06, 0.1], "900 K": [-0.5, -0.33, -0.14, 0.07]}, "conductivity_mass_in_electron_masses": {"300 K": [2.0, 2.0, 2.0, 2.3], "600 K": [2.2, 2.2, 2.2, 2.4], "900 K": [2.5, 2.5, 2.5, 2.7]}, "seebeck_mass_in_electron_masses": {"300 K": [2.9, 2.9, 2.8, 2.3], "600 K": [2.5, 2.5, 2.5, 2.3], "900 K": [2.4, 2.4, 2.4, 2.3]}, "highest_power_factor_over_relaxation_time_1e10_W_per_m_K2_s": {"300 K": 9.1, "600 K": 18, "900 K": 27}, "doping_at_that_power_factor_per_cm3": {"300 K": 3e+20, "600 K": 5e+20, "900 K": 1e+21}, "seebeck_coefficient_at_that_power_factor_microvolt_per_K": {"300 K": 160, "600 K": 167, "900 K": 166}, "gap_of_these_bands_eV": 4.9}, "ground_state": {"method": "r²SCAN", "program": "dft", "energy_above_hull_meV_per_atom": 0, "magnetic_order": "none"}, "notes_on_the_results": {"notes": ["The bands have a gap of 4.90 eV, against a gap of 4.90 eV without spin–orbit coupling.", "Within 0.3 eV of their top, the valence bands have maxima at Γ (one valley) and at the zone-boundary point k = (0, 0, 1.5) (one valley, 0.25 eV lower). Here k is in the reciprocal axes of the conventional cell. Valleys with a barrier of under 15 meV between them count as one.", "The values without an axis are for grains of all orientations side by side. It can conduct under 5% as well along c as it does at best, so the coefficient there is of little use."]}, "run_times": {"this_property": ["r²SCAN+SOC single point with band energies, 2 runs (11 atoms, 108 k-points): 8 s (bands at 40 k-points) and 9 s (bands at 57 k-points) on 16 vCPUs (AMD EPYC).", "BoltzTraP2, band interpolation and Boltzmann transport (11 atoms, 5 bands, 73 irreducible k-points): 6 s on 4 vCPUs (AMD EPYC).", "BoltzTraP2, band interpolation and search for valleys (11 atoms, 5 bands, 73 irreducible k-points): 3 s on 4 vCPUs (AMD EPYC).", "Together these used 5.1 vCPU-minutes."]}}